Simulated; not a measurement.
{"formula": "Mo2N", "space_group": "I4_1/amd", "property": "relaxed structure and ground state", "method": {"name": "optB86b-vdW", "program": "VASP 6.6.1", "in_general": "The crystal is relaxed with density functional theory in VASP, a plane-wave PAW code, using optB86b-vdW, a nonlocal van der Waals functional, with spin. DFT starts from a learned potential's guess (PET-MAD or PET-OMat) where that lies near the starting structure, and from the starting structure too where the guess goes far. A few collinear magnetic orders are tried wherever a moment survives, and the relaxation keeps the starting symmetry unless such an order lowers it. All this is at 0 K, for perfectly ordered crystals, without zero-point energy, spin–orbit coupling or a Hubbard U. VASP gives the energies, forces and stresses, and our own optimiser moves the atoms and the cell, with the stress corrected for the finite cutoff."}, "structure": {"origin_choice": 2, "cell": {"a": 4.242, "c": 7.973}, "sites": [["Mo", "8e", 0, 0.25, 0.1373], ["N", "4a", 0, 0.75, 0.125]], "relaxed_in": "optB86b-vdW", "starting_structure": "a measured one from the Crystallography Open Database", "before_relaxation": {"space_group": "I4_1/amd", "origin_choice": 2, "cell": {"a": 4.2, "c": 8}, "sites": [["Mo", "8e", 0, 0.25, 0.133], ["N", "4a", 0, 0.75, 0.125]]}}, "values": {"volume_Å3_per_atom": 11.95, "density_g_per_cm3": 9.53, "formation_energy_eV_per_atom": -0.404, "band_gap_eV": 0.0, "magnetic_order": "none"}, "measured": ["Measured at an unlisted temperature: a = 4.200 Å and c = 8.000 Å (Monatshefte für Chemie 101, 127, 1970; COD 1541975). The relaxed volume is 1.7% larger. In the measured cell, the relaxed fractional coordinates put every atom within 0.04 Å of its measured place."], "notes_on_the_results": {"notes": ["Relaxed Mo₂N: space group I4_1/amd, 6 atoms in the primitive cell, 11.95 Å³ per atom, 9.53 g/cm³", "Neighbours: Mo has 3 N (1 at 2.09 and 2 at 2.12 Å) and 12 Mo at 2.78 to 3.05 Å. N has 6 Mo (2 at 2.09 and 4 at 2.12 Å) [NMo₆ octahedron].", "Formation energy: −0.404 eV per atom, from bcc Mo (space group Im-3m) and N₂ molecules.", "Magnetism: no moments. No lower state came from starting with parallel or opposed spins.", "Band gap (optB86b-vdW): none, so it is a metal. The density of states at the Fermi level, averaged over about 0.1 eV, is 0.75 per eV per atom."]}, "run_times": {"this_calculation": ["VASP, optB86b-vdW single point, 12 runs: from 29 s (6 atoms, 75 k-points, spin-polarised, light settings) to 5.0 min (12 atoms, 216 k-points, spin-polarised, light settings) on 16 vCPUs, summing to 17 min.", "The learned potential PET-OMat, finite-difference Hessian to precondition DFT's relaxation, 2 runs (6 atoms): 10 to 12 s each on 4 vCPUs (AMD EPYC).", "VASP, optB86b-vdW relaxation, 2 runs (6 atoms, 4 steps): 94 s (245 k-points) and 2.7 min (800 k-points) on 16 vCPUs (AMD EPYC).", "VASP, optB86b-vdW single point with band energies (6 atoms, 600 k-points, bands at 153 k-points): 1.7 min on 16 vCPUs (AMD EPYC).", "Together these used 6.2 vCPU-hours."]}}